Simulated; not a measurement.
{"formula": "LiSn2As3", "space_group": "Cc", "property": "orbital make-up of the electronic states", "method": {"name": "r²SCAN+rVV10, with Löwdin's projections of the states", "program": "our DFT code", "known_error": "In our tests on 61 crystals, our DFT code and VASP agreed within 0.05 eV on a centre and 1 point on a share nine times in ten, but another choice of orbitals often changes a share by 10 to 60% of itself, and typically moves a centre by 0.1 eV, or by 0.3 for an early metal's d and 0.7 for a metal's p."}, "notes": ["Our DFT code projects the states on free atoms' orbitals, made orthogonal by Löwdin's method, and our own script averages over energy, so counts and shares are approximate.", "A shell's centre is the mean energy of the middle 80% of its filled states, over all its element's atoms, and its marks are the means around their 10% and 90% points. Its count includes its share of the bonds, so a formally empty shell has one too.", "Energies are from the valence-band top, and states are counted down to −17 eV. A shell may have gaps between its marks, so its centre is a mean and needn't be a level. Weight in a distant band can pull a mark far out, and the centre too.", "The shares of the highest filled and the lowest empty state are means over any states that are degenerate with them. Those within 0.3 eV can differ, since a flatter band nearby can outweigh that state.", "The rest of the states lies in shells that aren't named, such as most elements' outer s, or in no orbital, as between the atoms. Most metals' empty p shells aren't projected on, so their neighbours' counts and shares take in part of that weight.", "These states are calculated without spin–orbit coupling, which would split Sn 5p."], "caution": "The crystal's structure or ground state is in some doubt; see the notes after the results.", "structure": {"cell": {"a": 7.254, "b": 12.748, "c": 7.249, "beta": 108.88}, "sites": [["Li", "4a", 0, 0.0778, 0], ["Sn", "4a", 0.0069, 0.251, 0.5081], ["Sn", "4a", 0.03, 0.4165, 0.0096], ["As", "4a", 0.3695, 0.079, 0.1255], ["As", "4a", 0.3929, 0.2556, 0.6225], ["As", "4a", 0.4024, 0.417, 0.1415]], "relaxed_in": "r²SCAN+rVV10", "starting_structure": "a calculated one from the Alexandria database"}, "values": {"filled_shells": {"Sn 5s": {"electrons_per_atom": 1.3, "centre_eV": -7.96, "lower_mark_eV": -12.0, "upper_mark_eV": -5.1}, "Sn 5p": {"electrons_per_atom": 2.2, "centre_eV": null, "lower_mark_eV": null, "upper_mark_eV": -1.6}, "As 4s": {"electrons_per_atom": 1.6, "centre_eV": -10.56, "lower_mark_eV": -12.1, "upper_mark_eV": -5.2}, "As 4p": {"electrons_per_atom": 3.8, "centre_eV": -2.48, "lower_mark_eV": -5.9, "upper_mark_eV": -0.7}}, "shares_within_0.3_eV_of_the_valence_band_top_percent": {"As 4p": 91, "Sn 5p": 4, "As 4s": 1, "the rest": 3}, "shares_within_0.3_eV_of_the_conduction_band_bottom_percent": {"As 4p": 43, "Sn 5s": 25, "Sn 5p": 16, "As 4s": 11, "the rest": 6}, "shares_of_the_highest_filled_state_percent": {"As 4p": 95, "Sn 5p": 2, "As 4s": 1, "the rest": 3}, "shares_of_the_lowest_empty_state_percent": {"As 4p": 38, "Sn 5s": 23, "As 4s": 20, "Sn 5p": 5, "the rest": 14}}, "ground_state": {"method": "r²SCAN+rVV10", "program": "our DFT code", "energy_above_hull_meV_per_atom": 4, "magnetic_order": "none"}, "notes_on_the_results": {"notes": ["Part of Sn 5p lies far down, among the s bands, which pull its lower mark down to −11.0 eV, and can pull its centre too, which comes out at −4.23 eV, so neither is given as a value.", "The remaining notes are on the crystal's structure and ground state.", "At its size, the gap in r²SCAN+rVV10 is typically 20 to 40% too narrow, by our tests, and can be under half the real one."]}, "run_times": {"this_property": ["Our DFT code, r²SCAN+rVV10 single point with density of states (12 atoms, 5×5×5 k-mesh, 648-point k-mesh for the density of states): 75 s on 16 vCPUs (Intel Xeon)."]}}